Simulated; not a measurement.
{"formula": "CdS2", "space_group": "Pa-3", "property": "relaxed structure and formation energy", "method": {"name": "r²SCAN", "program": "dft", "known_error": "On compounds other than oxides and halides in our tests, it missed measured formation enthalpies by 0.06 eV per atom and volumes by 1.6% on average. Its competing phases and elements may have used any of our builds. Put on one zero, their energies agreed within 0.13 meV per atom in nine of ten, but about one magnetic run in fifty ended in another state."}, "notes": ["A learned potential took the relaxation's first steps, and DFT finished it. No distortion of lower symmetry was looked for, except any that an order of spins or orbitals brings, so the crystal may be unstable against one.", "The hull is built from a list of measured and predicted phases of these elements, in the same method. Most of those were relaxed by a learned potential and then loosely by DFT, which in a few left the potential's cell as it was.", "The formation energy is relative to hcp Cd and orthorhombic S₈.", "Our list of phases has no other structure of this formula, so none was compared.", "The gap in r²SCAN is typically 20 to 30% too narrow, by our tests."], "values": {"formation_energy_eV_per_atom": -0.489, "energy_above_hull_meV_per_atom": 51, "cohesive_energy_eV_per_atom": 2.82, "band_gap_eV": 1.59, "gap_is_direct": false, "least_direct_gap_eV": 1.86, "density_g_per_cm3": 4.59, "volume_Å3_per_atom": 21.3, "magnetic_order": "none", "dimensions_of_bonding": 3, "is_polar": false, "nearest_neighbours_Å": {"S–S": 2.08, "Cd–S": 2.71}, "neighbours": {"Cd": "6 S at 2.71 Å [CdS₆ octahedron]", "S": "1 S at 2.08 Å and 3 Cd at 2.71 Å"}, "lowest_mixture_of_other_formulas": [{"formula": "CdS", "space_group": "P6_3mc", "share_of_atoms": 0.667, "formation_energy_eV_per_atom": -0.81, "structure_is_from": "the Materials Project"}, {"formula": "S", "share_of_atoms": 0.333}], "energy_above_that_mixture_meV_per_atom": 51}, "structure": {"cell": {"a": 6.346}, "sites": [["Cd", "4a", 0, 0, 0], ["S", "8c", 0.4054, 0.4054, 0.4054]], "relaxed_in": "r²SCAN", "before_relaxation": {"source": "a calculated one from the Materials Project", "space_group": "Pa-3", "cell": {"a": 6.353}, "sites": [["Cd", "4a", 0, 0, 0], ["S", "8c", 0.4058, 0.4058, 0.4058]]}}, "notes_on_the_results": {"notes": ["Through its 6 S, Cd shares corners with 12 Cd (Cd–S–Cd 112°).", "The relaxed crystal is itself among the listed phases, one from the Materials Project, and the Materials Project or the COD lists a sample in its space group.", "No moments survive from a start with parallel spins.", "The band gap is indirect, from Γ to a point near k = (0.2, 0.2, 0.2). The least direct gap lies at a point near k = (0.27, 0, 0). Here k is in the reciprocal axes of the conventional cell."]}, "run_times": {"relaxation_and_ground_state": ["r²SCAN single point, 2 runs (12 atoms): 7 s (250 k-points) and 10 s (54 k-points, spin-polarised) on 4 vCPUs (AMD EPYC).", "r²SCAN relaxation (12 atoms, 54 k-points, 3 steps): 5 s on 4 vCPUs (AMD EPYC).", "r²SCAN single point with band energies, 2 runs (12 atoms, 54 k-points): 9 s (bands at 22 k-points) and 13 s (bands at 32 k-points) on 4 vCPUs (AMD EPYC).", "Together these used 2.9 vCPU-minutes."]}}